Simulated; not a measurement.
{"formula": "KNaTiO3", "space_group": "C2/c", "property": "electronic permittivity and Born charges", "method": {"name": "HSE06 perturbation theory, with the ions held, on the structure from r²SCAN", "program": "dft", "known_error": "In our tests of HSE06 on 19 crystals without moments, the electronic permittivity was typically 2% from the measured one, and at worst 35% too low."}, "notes": ["The indices and the reflectance, at normal incidence, hold well below the gap and above the vibrations, and the polarisability is by Clausius and Mossotti's relation. A single permittivity is a mean over directions, and the single index and the reflectance follow from the mean electronic permittivity. The principal indices are listed lowest first, and the birefringence is their spread.", "Tensors have x along a and y in the plane of a and b, and a Born tensor is that of the atom at its site's listed position, with a row for each direction of the field. An element's sites are numbered in the structure's order.", "The structure's stability wasn't tested in HSE06.", "The remaining notes are on the crystal's structure and ground state.", "In a wide-gap oxide of Ti, V, Nb, Ta, Mo or W, the gap in r²SCAN is typically 0 to 15% below the measured edge of absorption, by our tests."], "values": {"electronic_permittivity": 2.99, "refractive_index": 1.73, "principal_refractive_indices": [1.625, 1.725, 1.828], "birefringence": 0.203, "reflectance_below_the_gap": 0.071, "electronic_polarisability_Å3_per_formula_unit": 8.12, "electronic_permittivity_tensor": [[2.65, 0, -0.08], [0, 2.98, 0], [-0.08, 0, 3.33]], "born_charges_e": [{"site": "K", "mean": 1.19, "tensor": [[1.19, 0, 0.03], [0, 1.21, 0], [0.03, 0, 1.18]]}, {"site": "Na", "mean": 1.13, "tensor": [[1.31, 0, 0.01], [0, 1.09, 0], [0.04, 0, 0.98]]}, {"site": "Ti", "mean": 3.68, "tensor": [[2.48, 0, -0.44], [0, 3.38, 0], [-0.54, 0, 5.17]]}, {"site": "O1", "mean": -1.87, "tensor": [[-1.2, 0, 0.08], [0, -3.12, 0], [0.18, 0, -1.31]]}, {"site": "O2", "mean": -2.06, "tensor": [[-1.89, 0.14, 0.16], [0.24, -1.28, 0.56], [0.15, 0.84, -3.01]]}]}, "structure": {"cell": {"a": 5.763, "b": 10.953, "c": 5.457, "beta": 97.42}, "sites": [["K", "4e", 0, 0.237, 0.25], ["Na", "4e", 0, 0.9227, 0.25], ["Ti", "4e", 0, 0.5532, 0.25], ["O", "4e", 0, 0.7142, 0.25], ["O", "8f", 0.215, 0.4755, 0.4959]], "relaxed_in": "r²SCAN", "starting_structure": "a calculated one from the Materials Project"}, "ground_state": {"method": "r²SCAN", "program": "dft", "energy_above_hull_meV_per_atom": 0, "magnetic_order": "none"}, "run_times": {"this_property": ["HSE06 single point (12 atoms, 16 k-points): 9 s on 16 vCPUs (AMD EPYC).", "HSE06 DFPT permittivity and Born charges with their ground state (12 atoms, 16 k-points, further k-points of its own for the field's response): 39 s on 16 vCPUs (AMD EPYC).", "Together these used 13 vCPU-minutes."]}}